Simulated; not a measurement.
{"formula": "Cs3NpF7", "space_group": "Cm", "property": "Bader charges", "method": {"name": "r²SCAN+U (U = 1 eV on Np), with Bader's analysis of the density", "program": "our DFT code", "known_error": "In our tests on over 100 crystals, our DFT code's and VASP's mean charges of an element differed by 0.01 e in the median, and by about 0.3 e at most, in perchlorates, where our DFT code's match a calculation with all the electrons."}, "notes": ["A Bader charge is not an oxidation state: in a salt it's usually smaller, and in an alloy it also counts how the atoms share the space.", "Our own script averages the atoms' charges, and gives any maximum of the density on a bond between two like atoms of a non-metal or metalloid to those atoms.", "The values leave out spin–orbit coupling.", "The remaining notes are on the crystal's structure and ground state.", "The ground state's moments on neptunium are the spins alone, without the orbital moments that spin–orbit coupling brings. The real moments on neptunium, and their order, may be quite different, or they may vanish.", "With spin–orbit coupling a gap in r²SCAN+U is usually too narrow, so it needn't be nearer the real one than the gap without.", "r²SCAN+U can choose the wrong magnetic order, or give one to a crystal that really has none."], "caution": "The crystal's structure or ground state is in some doubt; see the notes after the results.", "values": {"mean_charges_e": {"Cs": 0.93, "Np": 2.81, "F": -0.8}, "mean_basin_volumes_Å3": {"Cs": 36.7, "Np": 16.4, "F": 17.3}}, "structure": {"cell": {"a": 9.467, "b": 8.974, "c": 7.666, "beta": 124.29}, "sites": [["Cs", "2a", 0, 0, 0], ["Cs", "4b", 0.0001, 0.2611, 0.5079], ["Np", "2a", 0.4579, 0, 0.977], ["F", "2a", 0.1629, 0, 0.7691], ["F", "2a", 0.367, 0, 0.1906], ["F", "2a", 0.6271, 0, 0.8624], ["F", "4b", 0.1262, 0.3291, 0.2117], ["F", "4b", 0.3707, 0.2058, 0.777]], "relaxed_in": "r²SCAN+U (U = 1 eV on Np)", "starting_structure": "a calculated one from the Alexandria database"}, "ground_state": {"method": "r²SCAN+U", "program": "our DFT code", "energy_above_hull_meV_per_atom": 0, "magnetic_order": "ferromagnetic", "kind_of_order_is_decided_in_this_method": false}, "notes_on_the_results": {"notes": ["The basins leave out 8% of the cell, where the density is under 0.001 electrons per bohr³.", "The remaining notes are on the crystal's structure and ground state.", "The magnetic order is undecided, since the lowest states are too close to rank with confidence."]}, "run_times": {"this_property": ["Our DFT code, r²SCAN+U single point with Bader charges (11 atoms, 144 k-points, spin-polarised): 53 s on 16 vCPUs (Intel Xeon)."]}}